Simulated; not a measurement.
{"formula": "Rb2CeBr6", "space_group": "P2_1/c", "property": "effective masses", "method": {"name": "r²SCAN+rVV10 without spin–orbit coupling or phonons, as the bare bands' conductivity masses, averaged over each edge's carriers at 300 K", "program": "The DFT code and BoltzTraP2 26.3.1"}, "notes": ["A carrier's mass is the harmonic mean over directions.", "The distance to the next band is the least at one k-point, among the states within 0.1 eV of the edge.", "A density-of-states mass gives the effective density of states at 300 K, and can lie under the conductivity mass where a band isn't parabolic.", "Values are capped at 50 mₑ. A heavier mass is only rough, and the interpolation's noise can make it far too light.", "Coordinates of k are in the reciprocal axes of the conventional cell.", "The remaining notes are on the crystal's structure and ground state.", "r²SCAN leaves the 4f electron of trivalent Ce at the Fermi level, which can make an insulator a metal. A partly filled 4f shell has several states in r²SCAN, and a calculation can end in one that is up to 0.1 eV per atom above the lowest.", "The gap of a halide in r²SCAN+rVV10 is typically 25 to 35% too narrow, by our tests."], "caution": "Some of these results are doubtful; see the notes after them.", "structure": {"cell": {"a": 7.612, "b": 7.716, "c": 13.246, "beta": 124.51}, "sites": [["Rb", "4e", 0.2645, 0.0449, 0.7515], ["Ce", "2a", 0, 0, 0], ["Br", "4e", 0.198, 0.0008, 0.2518], ["Br", "4e", 0.2353, 0.7088, 0.0242], ["Br", "4e", 0.3204, 0.2122, 0.0289]], "relaxed_in": "r²SCAN+rVV10", "starting_structure": "a calculated one from the Alexandria database"}, "values": {"electron_mass_mₑ": "over 50", "electron_masses_by_direction_mₑ": {"at 6° from c": "over 50", "along b": "over 50", "at 6° from the normal to the bc plane": "over 50"}, "electron_density_of_states_mass_mₑ": 38, "effective_density_of_conduction_states_at_300_K_per_cm3": 5.8e+21, "conduction_bottom_at": "Γ", "distance_to_the_next_conduction_band_eV": 0.0, "hole_mass_mₑ": 3.0, "hole_masses_by_direction_mₑ": {"normal to the ab plane": 2.0, "along b": 3.6, "along a": 4.0}, "hole_density_of_states_mass_mₑ": 8.2, "effective_density_of_valence_states_at_300_K_per_cm3": 5.9e+20, "valence_top_at": "near k = (0.31, 0.29, −0.3)", "distance_to_the_next_valence_band_eV": 0.0}, "ground_state": {"method": "r²SCAN+rVV10", "program": "dft", "energy_above_hull_meV_per_atom": 0, "magnetic_order": "none"}, "notes_on_the_results": {"notes": ["The conduction band comes within 0.02 eV of its bottom at a point near k = (0.31, 0.29, −0.3) too.", "Electrons, whose edge lies at Γ: 23000 mₑ at 6° from c, 30000 along b and 38000 at 6° from the normal to the bc plane, with a harmonic mean of 29000. Their band comes within 0.02 eV of that edge at a point near k = (0.31, 0.29, −0.3), where the gap counts as direct. Their density-of-states mass, with all bands and valleys, is 37.5 mₑ. Two bands meet at the edge, to within 5 meV.", "HSE06 puts the conduction bottom at zone-boundary point k = (0.5, 0, 0), so the electrons' masses may differ from these.", "HSE06 puts the valence top at Γ, so the holes' masses may differ from these.", "With spin–orbit coupling the conduction bottom is at the zone-boundary point k = (0.5, 0.5, −0.5), so the electrons' masses may differ from these.", "With spin–orbit coupling the valence top is at Γ, so the holes' masses may differ from these.", "The conduction band may be cerium's 4f, which r²SCAN misplaces.", "The remaining notes are on the crystal's structure and ground state.", "Its Ce comes out tetravalent, with no moment, which is doubtful in a compound without N, O, F or Cl: in our tests Ce was trivalent in all 30 such compounds that had a gap and a measured structure, though most of their formulas ask for that. So the real crystal, if it exists, may have moments on Ce, and then a narrower gap or none, whatever the method's usual error."], "on_the_method": {"known_error": "We have no test on bands as narrow as its electrons', whose masses depend strongly on the functional, and whose real carriers often hop as small polarons."}}, "run_times": {"this_property": ["r²SCAN+rVV10 single point with band energies, 6 runs (18 atoms, 18 k-points): from 7 s (bands at 32 k-points) to 75 s (bands at 320 k-points) on 16 vCPUs, summing to 3.0 min.", "r²SCAN+rVV10 single point with band energies (18 atoms, 18 k-points, bands at 1 k-point): 13 s on 4 vCPUs (Intel Xeon).", "BoltzTraP2, band interpolation and Boltzmann transport (18 atoms, 26 bands, 483 irreducible k-points): 23 s on 4 vCPUs (Intel Xeon).", "Together these used 50 vCPU-minutes."]}}